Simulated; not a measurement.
{"formula": "MnSn5Br12", "space_group": "C2/m", "property": "magnetocrystalline anisotropy and orbital moments", "method": {"name": "r²SCAN with spin–orbit coupling, in the projected form, by second variation", "program": "dft", "known_error": "On insulators with first-row d³ or high-spin d⁵ ions in our tests, it missed the measured anisotropy by up to 0.35 meV per magnetic atom. On eight of those in the DFT code, second variation missed by up to 0.13 meV, which was half of that crystal's measured value, and gave the wrong sign for one with a tiny anisotropy. r²SCAN has no unique form for spins that can tilt. On 60 random magnets with small cells, in the DFT code but with older PAW data and coarser k-meshes, the spin–orbit part in its multicollinear form, which we trust less, differed from the projected form's by a median of 21%, and had the other sign for 6. In the projected form, second variation came within 10% of self-consistent runs for 56 of the 58 of those that had both."}, "notes": ["These values belong to the calculated collinear order, which may well not be the real one, and another order would have others.", "The anisotropy is for 0 K, and includes the dipolar energy. We haven't tested the orbital moments against measurements.", "The remaining notes are on the crystal's structure and ground state.", "In our tests on five chlorides and bromides, the gap in r²SCAN with a U was up to 1.5 eV too narrow.", "r²SCAN+U+rVV10 can choose the wrong magnetic order, or give one to a crystal that really has none."], "caution": "Some of these results are doubtful; see the notes after them.", "values": {"anisotropy_constant_MJ_per_m3": 0.0002, "anisotropy_energy_meV_per_magnetic_atom": 0.0007, "easy_axis": "b", "hard_axis": "[−0.56 0 1]", "direction_is_clear_of_the_known_error": false, "spin_magnetisation_T": 0.1, "orbital_moments_μB": {"spins along b": {"Mn": 0.013}, "spins along [1 0 0.08]": {"Mn": 0.013}}}, "structure": {"cell": {"a": 7.341, "b": 12.707, "c": 12.829, "beta": 78.95}, "sites": [["Mn", "2a", 0, 0, 0], ["Sn", "2d", 0, 0.5, 0.5], ["Sn", "4g", 0, 0.3333, 0], ["Sn", "4h", 0, 0.1663, 0.5], ["Br", "4i", 0.2158, 0, 0.3633], ["Br", "4i", 0.3454, 0, 0.8763], ["Br", "8j", 0.1108, 0.1523, 0.1236], ["Br", "8j", 0.2105, 0.3317, 0.3647]], "relaxed_in": "r²SCAN+U+rVV10 (U = 1.7 eV on Mn)", "starting_structure": "a calculated one from the Alexandria database"}, "ground_state": {"method": "r²SCAN+U+rVV10", "program": "dft", "energy_above_hull_meV_per_atom": 48, "magnetic_order": "ferromagnetic", "kind_of_order_is_decided_in_this_method": false}, "notes_on_the_results": {"notes": ["Spin–orbit coupling is added to the collinear state by second variation. In r²SCAN the spin moments within atomic spheres are Mn 4.53 μB. This calculation leaves out the U, so its moments and gap differ from the ground state's. Without spin–orbit coupling, and on a rough k-mesh, the gap is about 2.5 eV.", "The easiest direction comes out as b. Spins along [1 0 0.08] cost 0.0007 meV per magnetic atom more, and along [−0.56 0 1], the hardest, 0.0098. The barrier between the first two is K = 0.0002 MJ/m³. K is less than semilocal functionals usually miss by in an insulator, so which direction is easier isn't settled.", "In meV per magnetic atom, the energy along [1 0 0.08] less that along b is made of +0.0004 from spin–orbit coupling in second variation and +0.0002 from the dipolar fields between the atoms (without a sample's shape). Half the change in each element's spin–orbit energy is Mn +0.0001, Sn −0.0001, Br +0.0004. That splits what two elements cause together equally between them, and would add up to the first part if second order were exact.", "Orbital moments are means over a site's atoms, projected on orthogonalised (Löwdin) atomic orbitals, in second variation, and positive where parallel to the atom's spin.", "The anisotropy field 2|K|/M would be 0.0048 T and the hardness 0.16, but no field, magnetic hardness or energy product is given as a value, since K's sign isn't settled.", "The dipolar part is summed over the spin density of the run without spin–orbit coupling. It leaves out each atom's field on itself, taking an atom to be all the points that lie nearest to it.", "In its projected form, r²SCAN sees the spin density only along the direction that is being tested, so a tilt of the spins away from that direction has no exchange field.", "The finest k-mesh has 144 points, with a smearing of 0.05 eV. The directions are compared by their free energies at that smearing. The PAW data and the cutoff, of 528 eV, are the defaults of the DFT code.", "The remaining notes are on the crystal's structure and ground state.", "The magnetic order is undecided, since the lowest states are too close to rank with confidence. The spins lie 7.3 Å or more apart and hardly couple, so they would be paramagnetic at all but the lowest temperatures."]}, "run_times": {"this_property": ["r²SCAN single point (18 atoms, 18 k-points, spin-polarised): 15 s on 8 vCPUs (Intel Xeon).", "NumPy and SciPy, dipolar sum over the spin density: 21 s on 8 vCPUs (Intel Xeon).", "r²SCAN single point with force-theorem magnetic anisotropy, continued from the converged state, 2 runs (18 atoms, 18 k-points, spin-polarised): 49 s and 2.0 min (144-point k-mesh for the non-self-consistent bands) on 8 vCPUs (Intel Xeon).", "Together these used 27 vCPU-minutes."]}}